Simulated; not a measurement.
{"formula": "Mg5Au4Bi", "space_group": "P4/mmm", "property": "optical response and colour of a metal", "method": {"name": "r²SCAN", "program": "dft", "known_error": "In our tests on 21 metals, its reflectance near 633 nm missed the measured one by 4 percentage points in the median, but by 19 to 28 in copper, TiN and AuAl₂, and in an earlier test by 38 in VN."}, "notes": ["The spectrum is that of independent particles, without local fields or spin–orbit coupling. The free electrons' damping isn't calculated, but taken as 0.1 eV. The transitions between bands are smeared by 0.1 eV, and their lifetimes, which would smooth peaks and dips, are left out.", "A reflectance is a flat surface's at normal incidence, and the colour is that of its mirror reflection in daylight. They and ε are means over polarisations. The film is free-standing and has that mean ε, and the sunlight is AM1.5G. The sphere is far smaller than the wavelength, and a value for a range is a mean over photon energy.", "r²SCAN puts the filled d bands of Au too high, so any transitions from them begin too low, in a true metal by some tenths of an eV.", "The lowest plasmon is taken as the first energy at which ε₁ rises through zero with an ε₂ under 2, or under 5 if that zero is sharp. The strongest peak of energy loss can lie far higher. Over 8 eV ε₁ often grazes zero, so the plasmon can be many eV wide, and another zero could have counted. Its energy hasn't been tested against measurement."], "values": {"unscreened_plasma_energy_of_free_electrons_eV": 7.6, "least_unscreened_plasma_energy_over_polarisations_eV": 6.42, "polarisation_of_plasmon_and_onset": "across c", "lowest_plasmon_eV": 9.43, "interband_onset_eV": null, "reflectance_percent": {"450 nm": 81, "550 nm": 85, "633 nm": 85, "650 nm": 84}, "permittivity_at_633_nm": {"ε1": -26, "ε2": 14}, "interband_ε2": {"0.5 eV": 135, "0.75 eV": 62, "1 eV": 32, "1.25 eV": 27, "1.5 eV": 25, "2 eV": 12, "3 eV": 4.2, "5 eV": 3.6}, "plasmonic_quality_−ε1/ε2_at_633_nm": 1.9, "colour_CIELAB": {"L*": 94, "a*": -1, "b*": 3, "C*": 3}, "sunlight_absorbed_by_an_opaque_piece_percent": 15, "daylight_through_a_10_nm_film_percent": 25, "width_of_hyperbolic_range_eV": 0.0, "absorption_of_a_small_sphere_in_water_um2_per_um3": {"400 to 700 nm": 10, "700 to 1350 nm": 1.7}, "mean_interband_ε2_from_800_to_2500_nm": 49}, "structure": {"cell": {"a": 3.32, "c": 17.554}, "sites": [["Mg", "1a", 0, 0, 0], ["Mg", "2g", 0, 0, 0.1818], ["Mg", "2g", 0, 0, 0.3618], ["Au", "2h", 0.5, 0.5, 0.0912], ["Au", "2h", 0.5, 0.5, 0.2737], ["Bi", "1d", 0.5, 0.5, 0.5]], "relaxed_in": "r²SCAN", "starting_structure": "a calculated one from the Alexandria database"}, "ground_state": {"method": "r²SCAN", "program": "dft", "energy_above_hull_meV_per_atom": 39, "magnetic_order": "none"}, "notes_on_the_results": {"notes": ["The free electrons' plasma energy is 7.60 eV (8.1 across c and 6.4 along c). The plasmon is given for light polarised across c, where the crystal conducts best. With the transitions between bands, the lowest plasmon lies at 9.43 eV, where that polarisation's ε₁ rises through zero and ε₂, with the free electrons' part, is 1.6.", "Up to 8 eV, the mean ε₂ of the transitions between bands has a local peak of 3.6 at 4.8 eV. For light polarised across c, the ε₂ of the transitions between bands is already over 1 at 0.3 eV, the lowest energy that is looked at, so no onset is given. A clear window, in which it stays under 1 just above the plasmon, is looked for only where the plasmon lies under 5 eV.", "At 633 nm, depending on the polarisation, it reflects 87% across c and 80% along c, a contrast of 7 points.", "Between 0.5 and 5 eV, a small sphere of it in water absorbs with its most prominent peak at 4.24 eV, where its cross-section for each volume is 147 μm² per μm³ and ε is −3.6 + 2.9i for the polarisation that absorbs most. The sphere's plasmon needs ε₁ near −3.5 and a small ε₂."]}, "run_times": {"this_property": ["r²SCAN single point with independent-particle optics (10 atoms, 324 k-points, 162-point k-mesh for the optics, 130 bands, k·p interpolation between the k-points): 86 s on 4 vCPUs (AMD EPYC)."]}}